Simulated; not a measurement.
{"formula": "DyNbO4", "space_group": "I4_1/a", "property": "point defect", "of": {"defect": "Dy on Nb's site"}, "method": {"name": "r²SCAN supercell at one k-point, searched from several starting structures in PBEsol, relaxed in VASP, given its energies by single points in our DFT code, corrected for its size, and set against HSE06's band edges, with the 4f electrons of Dy held in the core, as many as Dy³⁺ has", "program": "VASP 6.6.1 for the supercells' structures, with our DFT code for their energies, our DFT code for the band edges and the permittivity, and pydefect 0.10.1 for the correction", "known_error": "This sort of defect wasn't checked systematically, but donors' levels deeper than 0.1 eV were 0.4 eV from measured ones on average, and anion vacancies' 0.6 eV; any level at which the 4f shell of Dy gains or loses an electron is missing, and so is any charge that needs one, and localised holes were up to 0.8 eV too deep; formation energies were 0.5 eV off for Schottky and Frenkel pairs, nearly all in halides, and a like calculation of neutral oxygen vacancies was 0.8 eV off. All those tests but the oxygen vacancies' had VASP's energies for the supercells, and not our DFT code's. The cells weren't relaxed again in our DFT code, which would usually change the energies only slightly. A capture's relaxation and emission peak are more sensitive to that."}, "notes": ["Charges from +4 to −2 were calculated, in a supercell of 60 atoms whose images lie 9.9 Å apart. There, at one mean-value k-point, away from Γ, VASP relaxed 22 defect structures with PBEsol, and then, with r²SCAN, the best at each charge that the defect held. A relaxation stops, often at its first step in the second functional, once it is predicted to gain under 4 meV more in the first or 8 meV in the second, and that gain is counted. One that runs out of steps may have up to 50 meV left. The size correction (after Kumagai and Oba) uses a static permittivity of 14 to 21 by axis.", "Aligned by the mean electrostatic potential, HSE06's valence-band top lies 0.70 eV below r²SCAN's, and its conduction-band bottom 0.45 eV above r²SCAN's, whose gap is 4.31 eV with the supercell's settings. The 4f electrons of Dy are held in the core, so any band edge, level or trapping that they would bring is left out. Unless it is said below, a deep level stays put while those edges move, so its depth changes by that edge's shift.", "The remaining notes are on the crystal's structure and ground state.", "Dy is calculated as trivalent, with its 4f electrons held in the core, so their moment and levels are left out. Its PAW file is pslibrary's, regenerated with an added f projector that was set by agreement with VASP.", "The gap in r²SCAN is usually too narrow, but the 4f levels that are left out, above all Pr's and Tb's, can really lie inside a wide gap, and make the real one narrower still."], "caution": "Some of these results are doubtful; see the notes after them.", "values": {"host_band_gap_eV": 5.46, "stable_charges": null, "transition_levels": [{"charges": "+4/+3", "above_valence_band_eV": 0.18, "below_conduction_band_eV": 5.28}, {"charges": "+3/+2", "above_valence_band_eV": 0.54, "below_conduction_band_eV": 4.92}, {"charges": "+2/-1", "above_valence_band_eV": null, "below_conduction_band_eV": null}, {"charges": "-1/-2", "above_valence_band_eV": null, "below_conduction_band_eV": null}], "formation_energy_with_fermi_level_at_valence_band_top_eV": {"+4": null, "+3": null, "+2": null, "+1": null, "0": null, "-1": 4.43, "-2": 5.68}, "formation_energy_with_fermi_level_in_mid_gap_eV": 0.23, "growth_for_these_energies": {"favours_the_defect": "most", "chemical_potentials_from_elements_at_0_K_eV": {"Dy": -8.15, "Nb": -8.35}, "in_equilibrium_with": ["O₂ gas at 1000 K and 1 bar", "solid Dy₁₁Nb₃O₂₄ (structure by analogy)"]}, "opposite_growth": {"chemical_potentials_from_elements_at_0_K_eV": {"Dy": -4.88, "Nb": -0.73}, "in_equilibrium_with": ["solid NbO₂ from the Materials Project"], "adds_to_formation_energy_eV": 4.35}, "unpaired_electrons_outside_4f_shells": {"+4": null, "+3": null, "+2": null, "-1": 1, "-2": 0}}, "structure": {"origin_choice": 2, "cell": {"a": 5.191, "c": 10.965}, "sites": [["Dy", "4a", 0, 0.25, 0.125], ["Nb", "4b", 0, 0.25, 0.625], ["O", "16f", 0.1778, 0.0003, 0.2852]], "relaxed_in": "r²SCAN", "starting_structure": "a calculated one from the Materials Project"}, "ground_state": {"method": "r²SCAN", "program": "our DFT code", "energy_above_hull_meV_per_atom": 0, "magnetic_order_without_4f_moments": "none"}, "notes_on_the_results": {"notes": ["The formation energies and levels are from single points in our DFT code with r²SCAN, at the same k-point, on the structures that VASP relaxed: the perfect cell's and the defect's at charges of +4, +3, +2, +1, 0, −1 and −2, and also as the trapped hole distorts it. The elements' energies are our DFT code's too, as the chemical potentials are. The structures, the spins, the orbitals that decide which states count and the relaxation that follows a capture are VASP's. So are r²SCAN's own gap and band edges above, and the energy by which the perfect crystal traps a carrier, which therefore compares only roughly with the energies here. Our DFT code holds the 4f electrons of Dy in the core too, with an f projector that was set by agreement with VASP.", "At the level (−1/−2) the hole is localised on a pair of O that were 2.56 Å apart. Its energy is taken from the orbital that it empties, in the distorted cell with that orbital filled, since r²SCAN would spread it out, and moves with the valence-band top from r²SCAN to HSE06.", "At a charge of −2, it has 6 O at 2.15 to 2.62 Å, where Nb had 6 O at 1.87 to 2.75 Å. At a charge of +2, it has 7 O at 2.13 to 2.55 Å, where Nb had 4 O at 1.87 Å, and lies 0.3 Å off the site, and one O atom has moved 1.1 Å off its site, and two O have formed a bond of 1.49 Å. At a charge of +3, with one unpaired electron and 77% of the atoms' spin on three O, it has 7 O at 2.13 to 2.47 Å, where Nb had 4 O at 1.87 Å, and lies 0.4 Å off the site, and one O atom has moved 1.4 Å off its site, and two O have formed a bond of 1.40 Å. At a charge of +4, it has 7 O at 2.13 to 2.49 Å, where Nb had 4 O at 1.87 Å, and lies 0.4 Å off the site, and one O atom has moved 1.5 Å off its site, and two O have formed a bond of 1.38 Å. At a charge of −1 the defect has the localised hole. It is shared by two O, which close from 2.56 to 2.21 Å and hold 45% and 31% of its orbital.", "At a charge of 0 it or the atoms near it can rearrange, but the best such structure that was found didn't come out stable: it has 6 O at 2.10 to 2.47 Å, where Nb had 4 O at 1.87 Å, and lies 0.3 Å off the site, and one O atom has moved 1.1 Å off its site, and two O have formed a bond of 1.50 Å.", "That near the valence-band top, and at so high a charge, (+4/+3) may not lie in the gap at all, given the error of the correction for the cell's size.", "By this method a hole also traps itself in the perfect crystal, by 0.39 eV, so no more than the rest of its depth binds it to the defect.", "O₂ is taken as no richer than at 1000 K and 1 bar, and all else is at 0 K. With the Fermi level near enough to the conduction-band bottom its energy is below zero, so it would form until it had pushed the Fermi level back.", "The size correction reaches 1.5 eV, so the energy at a charge of +4 is less sure. The level (+4/+3) lies inside r²SCAN's own valence band, and would leave the gap if it moved with that edge to HSE06's. The level (+3/+2) lies inside r²SCAN's own valence band, and would leave the gap if it moved with that edge to HSE06's. By this method, the last hole at a charge of +4 and +3 is bound hardly more deeply, if at all, than one that traps itself in the perfect crystal, which gains 0.39 eV with its self-interaction avoided. So it may belong or pass to the host, and those charges may not be stable. This Dy has no valence electron left to give once the defect's charge is −2, so at +2 and +4 the further holes are on the host's atoms. Only the nearest neighbours are listed, so longer bonds may be left out. In such a compound of Nb, HSE06's gap may be too wide as well as too narrow, and the levels' depths err with it. The edges' error also passes into the formation energies of charged states, and of those with a shallow or localised carrier.", "Another form of this crystal is 3 meV per atom lower, so this one may be unstable to a distortion that this supercell can't hold.", "With two or more holes, this defect may have a lower structure than the search found, since two O atoms can then bond, and not every pair was tried. So the values that this is likeliest to change aren't given, and the others are for the structures that were found."]}, "run_times": {"this_property": ["Our DFT code, r²SCAN single point (12 atoms, 75 k-points): 5 s on 4 vCPUs (Intel Xeon).", "Our DFT code, HSE06 single point with band energies (12 atoms, 32 k-points, bands at 3 k-points): 28 s on 16 vCPUs (AMD EPYC).", "Our DFT code, r²SCAN single point with band energies (12 atoms, 128 k-points, bands at 4 k-points): 5 s on 4 vCPUs (Intel Xeon).", "Our DFT code, r²SCAN DFPT Γ-point phonons, permittivity and Born charges with their ground state (12 atoms, 75 k-points): 5.8 min on 4 vCPUs (Intel Xeon 6975P-C).", "pydefect, finite-size charge corrections, 32 runs: 1 to 5 s each on 4 vCPUs (AMD EPYC), summing to 89 s.", "Our DFT code, r²SCAN single point, 9 runs (60 atoms, 1 k-point): from 5 s (charged cell) to 14 s (spin-polarised, charged cell) on 16 vCPUs (Intel Xeon), summing to 79 s.", "Our DFT code, r²SCAN single point with band energies (12 atoms, 128 k-points, bands at 15 k-points): 5 s on 16 vCPUs (Intel Xeon).", "Its runs, timed or not, include those on the perfect crystal, and any on an element, but not those behind its hull of competing phases."]}}